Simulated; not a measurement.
{"formula": "BaRh2", "space_group": "Fd-3m", "property": "relaxed structure and formation energy", "method": {"name": "r²SCAN", "program": "dft", "known_error": "On alloys and other crystals with few anions or none in our tests, it missed measured formation enthalpies by 0.05 eV per atom and volumes by 1.5% on average. Its competing phases and elements may have used one too. Put on one zero, their energies agreed within 0.13 meV per atom in nine of ten, but about one magnetic run in fifty ended in another state."}, "notes": ["A learned potential took the relaxation's first steps, and DFT finished it. No distortion of lower symmetry was looked for, except any that an order of spins or orbitals brings, so the crystal may be unstable against one.", "The hull is built from a list of measured and predicted phases of these elements, in the same method. Most of those were relaxed by a learned potential and then loosely by DFT, which in a few left the potential's cell as it was.", "In our tests the cohesive energies of 22 transition metals missed by 0.4 eV per atom on average, and a compound carries its elements' errors in proportion.", "The states at the Fermi level are averaged over about 0.1 eV.", "The formation energy is relative to bcc Ba and fcc Rh.", "A real form can lie above another if it is made at high pressure or temperature. DFT can also misrank two forms, as r²SCAN puts rutile above anatase, and hcp Co above bcc."], "caution": "Some of these results are doubtful; see the notes after them.", "structure": {"origin_choice": 2, "cell": {"a": 7.859}, "sites": [["Ba", "8a", 0.125, 0.125, 0.125], ["Rh", "16d", 0.5, 0.5, 0.5]], "relaxed_in": "r²SCAN", "before_relaxation": {"source": "a calculated one from the Materials Project", "space_group": "Fd-3m", "origin_choice": 2, "cell": {"a": 7.915}, "sites": [["Ba", "8a", 0.125, 0.125, 0.125], ["Rh", "16d", 0.5, 0.5, 0.5]]}}, "values": {"formation_energy_eV_per_atom": -0.153, "energy_above_hull_meV_per_atom": 42, "cohesive_energy_eV_per_atom": 4.46, "band_gap_eV": 0.0, "states_at_fermi_level_per_eV_per_atom": 0.8, "unenhanced_sommerfeld_coefficient_mJ_per_K2_per_mol_of_atoms": 1.9, "density_g_per_cm3": 9.39, "volume_Å3_per_atom": 20.22, "magnetic_order": "ferromagnetic", "kind_of_order_is_decided_in_this_method": true, "net_moment_μB_per_formula_unit": 0.52, "dimensions_of_bonding": 3, "is_polar": false, "nearest_neighbours_Å": {"Rh–Rh": 2.78, "Ba–Rh": 3.26}, "neighbours": {"Ba": "12 Rh at 3.26 Å and 4 Ba at 3.40 Å", "Rh": "6 Rh at 2.78 Å and 6 Ba at 3.26 Å [icosahedron]"}, "lowest_mixture_of_other_formulas": [{"formula": "Ba2Rh3", "space_group": "Cmce", "share_of_atoms": 0.833, "formation_energy_eV_per_atom": -0.202, "structure_is_from": "OQMD"}, {"formula": "Rh", "share_of_atoms": 0.167}], "energy_above_that_mixture_meV_per_atom": 15}, "measured": ["The measured Debye temperature is 178 K (quoted by Yu et al., arXiv:2407.10268, 2024).", "The measured electron–phonon coupling is 0.801, by McMillan's formula from the critical temperature (quoted by Yu et al., arXiv:2407.10268, 2024).", "Measured: band gap 0 eV (C15, a metal, no gap)."], "notes_on_the_results": {"notes": ["The crystal lies 42 meV per atom above another structure of this formula, one from our own calculations in space group P4_332. That structure has a formation energy of −0.195 eV per atom and 25.1 Å³ per atom, and is listed with 12 atoms in its primitive cell. On its own mesh of k-points, that structure's gap is zero in r²SCAN.", "The relaxed crystal is itself among the listed phases, one from the Materials Project, and the Materials Project or the COD lists a sample in its space group.", "DFT often gives a metal weak moments that the real one lacks, so this one's may not be real."]}, "run_times": {"relaxation_and_ground_state": ["r²SCAN single point, 15 runs: from 6 s (6 atoms, 7×7×7 k-mesh, light settings) to 25 s (6 atoms, 7×7×7 k-mesh, spin-polarised, light settings) on 4 vCPUs (AMD EPYC), summing to 2.8 min.", "r²SCAN single point (12 atoms, 256 k-points, spin-polarised, light settings): 11 s on 16 vCPUs (AMD EPYC).", "r²SCAN relaxation (6 atoms, 7×7×7 k-mesh, 4 steps): 8 s on 4 vCPUs (AMD EPYC).", "r²SCAN single point with band energies (6 atoms, 9×9×9 k-mesh, bands at 72 k-points, spin-polarised): 16 s on 4 vCPUs (AMD EPYC).", "Together these used 16 vCPU-minutes."]}}